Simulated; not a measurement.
{"series": "The resistance of grain boundaries in Ti (hcp): symmetric tilt about [1-210]", "what_changes": "the tilt angle, which is 0° on (0001). A member keeps its usual name, which may be another description of the same boundary.", "about": "These values are gathered from the members' own records, and the series may have further members that aren't given here. A pair of members is compared in the methods that have both. The methods disagree on it if two put it in opposite orders, each by more than any stated margin, and it's otherwise too close to tell if one is within that margin. Signs are counted likewise. A percentage is null where the mean size is within the margin. Agreement between methods doesn't show that they're right.", "quantities": [{"quantity": "the specific resistance at 300 K, in fΩ m²", "methods_and_checks": [{"for": ["(10-16)[1-210] symmetric tilt boundary, at 34°", "(10-15)[1-210] symmetric tilt boundary, at 40°", "(10-14)[1-210] symmetric tilt boundary, at 49°", "(20-23)[1-210] symmetric tilt boundary, at 101°", "(30-34)[1-210] symmetric tilt boundary, at 108°", "(20-21)[1-210] symmetric tilt boundary, at 149°", "(30-31)[1-210] symmetric tilt boundary, at 159°"], "about": "Landauer transmission from plane-wave DFT, in r²SCAN, PBEsol and LDA, across one flat, ordered boundary that r²SCAN relaxed from potentials' proposals. The resistance leaves out the perfect crystals' ballistic one. This method missed its lab check. As a share of what measured polycrystals show for each boundary crossed, which is itself uncertain by up to twofold, the median resistance of clean coincidence boundaries was about 90% in Al, 20% in Cu and 20% in Ni. Against less certain measurements it was about 50% in Au and 80% in Mo. Aluminium's coherent twin resisted 9 times as much as in its one measurement, in each of two programs. Earlier studies by this method missed too, as real boundaries in bulk metals resisted more than the calculated ones."}, {"for": ["(20-25)[1-210] symmetric tilt boundary, at 72°", "(10-12)[1-210] symmetric tilt boundary, at 85°", "(10-11)[1-210] symmetric tilt boundary, at 123°", "(30-32)[1-210] symmetric tilt boundary, at 140°"], "about": "Landauer transmission from plane-wave DFT, in r²SCAN, PBEsol and LAK (the meta-GGA of Lebeda, Aschebrock and Kümmel), across one flat, ordered boundary that r²SCAN relaxed from potentials' proposals. The resistance leaves out the perfect crystals' ballistic one. This method missed its lab check. As a share of what measured polycrystals show for each boundary crossed, which is itself uncertain by up to twofold, the median resistance of clean coincidence boundaries was about 90% in Al, 20% in Cu and 20% in Ni. Against less certain measurements it was about 50% in Au and 80% in Mo. Aluminium's coherent twin resisted 9 times as much as in its one measurement, in each of two programs. Earlier studies by this method missed too, as real boundaries in bulk metals resisted more than the calculated ones."}], "members": [{"member": "(10-16)[1-210] symmetric tilt boundary, at 34°", "note": "In PBEsol and LDA: the program warned of lost moment.", "r²SCAN": 2.23, "PBEsol": 2.17, "LDA": 2.16}, {"member": "(10-15)[1-210] symmetric tilt boundary, at 40°", "note": "In PBEsol and LDA: the program warned of lost moment.", "r²SCAN": 2.29, "PBEsol": 1.93, "LDA": 1.86}, {"member": "(10-14)[1-210] symmetric tilt boundary, at 49°", "note": "In PBEsol and LDA: the program warned of lost moment.", "r²SCAN": 2.33, "PBEsol": 2.24, "LDA": 2.25}, {"member": "(20-25)[1-210] symmetric tilt boundary, at 72°", "r²SCAN": 1.5, "PBEsol": 1.52, "LAK": 1.51}, {"member": "(10-12)[1-210] symmetric tilt boundary, at 85°", "r²SCAN": 0.898, "PBEsol": 0.891, "LAK": 0.952}, {"member": "(20-23)[1-210] symmetric tilt boundary, at 101°", "note": "In PBEsol and LDA: the program warned of lost moment.", "r²SCAN": 1.84, "PBEsol": 1.69, "LDA": 1.72}, {"member": "(30-34)[1-210] symmetric tilt boundary, at 108°", "note": "In PBEsol and LDA: the program warned of lost moment.", "r²SCAN": 2.61, "PBEsol": 2.47, "LDA": 2.45}, {"member": "(10-11)[1-210] symmetric tilt boundary, at 123°", "r²SCAN": 1.92, "PBEsol": 1.83, "LAK": 1.92}, {"member": "(30-32)[1-210] symmetric tilt boundary, at 140°", "note": "The bicrystal in which it was searched was distorted even in its grains' middles, so thicker grains may have another form.", "r²SCAN": 1.99, "PBEsol": 1.78, "LAK": 2.33}, {"member": "(20-21)[1-210] symmetric tilt boundary, at 149°", "note": "An atom moved by 0.2 Å in the last relaxation, so this form differs from the bicrystal's. In PBEsol and LDA: the program warned of lost moment.", "r²SCAN": 1.65, "PBEsol": 1.82, "LDA": 1.82}, {"member": "(30-31)[1-210] symmetric tilt boundary, at 159°", "note": "In PBEsol and LDA: the program warned of lost moment.", "r²SCAN": 3.18, "PBEsol": 2.44, "LDA": 2.4}], "agreement": {"margin": 0.02, "all methods": {"on_each_member's_sign": {"agree": 11, "disagree": 0}, "on_each_pair's_order": {"agree": 49, "disagree": 5, "too_close_to_tell": 1}}, "PBEsol against r²SCAN": {"on_each_member's_sign": {"agree": 11, "disagree": 0}, "on_each_pair's_order": {"agree": 49, "disagree": 5, "too_close_to_tell": 1}, "mean_difference": -0.151, "mean_absolute_difference_as_percent_of_the_mean_size": 9.1, "mean_absolute_difference_in_changes_between_members_as_percent_of_their_mean_size": 36.2}, "LDA against r²SCAN": {"on_each_member's_sign": {"agree": 7, "disagree": 0}, "on_each_pair's_order": {"agree": 18, "disagree": 3}, "mean_difference": -0.21, "mean_absolute_difference_as_percent_of_the_mean_size": 11.2, "mean_absolute_difference_in_changes_between_members_as_percent_of_their_mean_size": 58.6}, "LAK against r²SCAN": {"on_each_member's_sign": {"agree": 4, "disagree": 0}, "on_each_pair's_order": {"agree": 6, "disagree": 0}, "mean_difference": 0.101, "mean_absolute_difference_as_percent_of_the_mean_size": 6.4, "mean_absolute_difference_in_changes_between_members_as_percent_of_their_mean_size": 28.8}}}]}